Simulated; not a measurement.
{"formula": "BaScS2F", "space_group": "P4/mmm", "property": "lattice thermal conductivity", "of": {"temperature_K": 300}, "method": {"name": "the phonons' Boltzmann equation with three-phonon, four-phonon and isotope scattering, and wave-like tunnelling between branches, on forces from r²SCAN", "program": "The DFT code, phono3py 4.13 and FourPhonon 1.3, with our own scripts for the force constants", "known_error": "In our test of r²SCAN near 300 K on 44 crystals that are bonded in three dimensions, it lay typically 13% above single crystals' measured values and 50% above polycrystals', and one in ten was off by a factor of 2."}, "notes": ["The crystal is taken as perfectly ordered, and any mixing of its elements on one kind of site, as in a solid solution, would usually lower the conductivity, and greatly if their masses differ widely.", "The conductivity is a mean over directions, for the perfect lattice as it is at 0 K, whether or not that survives to this temperature.", "The force constants were fitted to the forces in 102 randomly displaced supercells, with Born charges found by perturbation theory with r²SCAN.", "The strongest bonds set the cubic forces' share, which says little of a loosely held atom.", "The carriers' medians are weighted by the heat that each mode carries, and that of the free path needn't be the product of the other two. These medians follow whichever modes still carry the heat, so more scattering can raise them.", "Branches are counted from the lowest at each wavevector.", "The phonons' mesh has 2,535 wavevectors, and a listed mode's share of the heat is that of all its equivalent wavevectors together. The modes nearest Γ also stand for the longer waves that the mesh misses, so their shares, and those of the lowest frequencies, depend on the mesh.", "Tunnelling between branches is in the conductivity, and is left out of the shares of the heat and of the medians.", "Wavevectors q are in the reciprocal axes of the conventional cell.", "The remaining notes are on the crystal's structure and ground state.", "The gap in r²SCAN is typically 20 to 30% too narrow, by our tests."], "structure": {"cell": {"a": 5.106, "c": 4.153}, "sites": [["Ba", "1a", 0, 0, 0], ["Sc", "1d", 0.5, 0.5, 0.5], ["S", "2e", 0, 0.5, 0.5], ["F", "1c", 0.5, 0.5, 0]], "relaxed_in": "r²SCAN", "starting_structure": "a calculated one from the Alexandria database"}, "values": {"conductivity_W_per_m_K": 4.6, "conductivity_by_axis_W_per_m_K": {"a": 4.3, "b": 4.3, "c": 5.3}, "isotopically_pure_conductivity_W_per_m_K": 4.6, "conductivity_in_100_nm_grains_W_per_m_K": 3.7, "conductivity_by_axis_within_one_100_nm_grain_W_per_m_K": {"a": 3.2, "b": 3.2, "c": 4.7}, "frequency_below_which_heat_is_carried_in_100_nm_grains_cm-1": {"50%": 170, "90%": 294}, "percent_of_heat_by_the_lowest_three_branches_in_100_nm_grains": 27, "lattice_thermal_diffusivity_mm2_per_s": 2.6, "isochoric_heat_capacity_MJ_per_m3_K": 1.75, "heat_carriers": {"median_free_path_nm": 5.8, "median_speed_km_per_s": 3.1, "median_lifetime_ps": 1.8, "percent_of_heat_capacity_that_carries_half_the_heat": 7.0}, "frequency_below_which_heat_is_carried_cm-1": {"50%": 122, "90%": 284}, "percent_of_heat_by_frequency_cm-1": {"0 to 50": 30, "50 to 100": 14, "100 to 150": 12, "150 to 200": 11, "200 to 250": 15, "250 to 300": 12, "300 to 350": 3, "over 350": 3}, "percent_of_heat_by_branch": {"1": 16, "2": 10, "3": 14, "4": 7, "5": 5, "6": 4, "7 to 15": 44}, "modes_that_carry_the_most_heat": [{"branch": 1, "at": "q = (1/13, 0, 0)", "equivalent_wavevectors": 4, "frequency_cm-1": 16, "speed_km_per_s": 3.1, "lifetime_ps": 350, "percent_of_heat": 8.2}, {"branch": 3, "at": "q = (1/13, 1/13, 0)", "equivalent_wavevectors": 4, "frequency_cm-1": 39, "speed_km_per_s": 4.9, "lifetime_ps": 49, "percent_of_heat": 2.5}, {"branch": 3, "at": "q = (1/13, 0, 0)", "equivalent_wavevectors": 4, "frequency_cm-1": 29, "speed_km_per_s": 5.4, "lifetime_ps": 28, "percent_of_heat": 2.0}, {"branch": 3, "at": "q = (1/13, 0, 1/15)", "equivalent_wavevectors": 8, "frequency_cm-1": 41, "speed_km_per_s": 5.0, "lifetime_ps": 13, "percent_of_heat": 1.5}, {"branch": 3, "at": "q = (0, 0, 1/15)", "equivalent_wavevectors": 2, "frequency_cm-1": 32, "speed_km_per_s": 5.6, "lifetime_ps": 32, "percent_of_heat": 1.4}, {"branch": 2, "at": "q = (1/13, 0, 1/15)", "equivalent_wavevectors": 8, "frequency_cm-1": 27, "speed_km_per_s": 3.3, "lifetime_ps": 24, "percent_of_heat": 1.1}, {"branch": 2, "at": "q = (1/13, 1/13, 1/15)", "equivalent_wavevectors": 8, "frequency_cm-1": 31, "speed_km_per_s": 3.1, "lifetime_ps": 30, "percent_of_heat": 1.1}, {"branch": 1, "at": "q = (1/13, 0, 1/15)", "equivalent_wavevectors": 8, "frequency_cm-1": 23, "speed_km_per_s": 3.0, "lifetime_ps": 26, "percent_of_heat": 1.0}], "heat_capacity_weighted_anharmonic_linewidth_percent_of_frequency": 3.4, "cubic_forces_at_classical_thermal_displacements_percent_of_harmonic": 17, "four_phonon_percent_of_heat_carrying_phonons_scattering": 8, "tunnelling_percent_of_conductivity": 6}, "ground_state": {"method": "r²SCAN", "program": "dft", "energy_above_hull_meV_per_atom": 0, "magnetic_order": "none"}, "notes_on_the_results": {"notes": ["The conductivity would be 8% higher without four-phonon scattering, and 1% lower in the relaxation-time approximation.", "Our own correction for the longest sound waves, which phono3py's mesh samples poorly, gives 8% of the conductivity.", "The grains' walls are taken to scatter every phonon. The conductivity in grains includes 0.29 W/(m K) of tunnelling, which was calculated again with the walls' scattering added to the modes' widths. The values by axis within one grain include tunnelling.", "Tunnelling isn't calculated again for the mean values without four-phonon scattering and with one isotope of each element, but is held at 0.29 W/(m K).", "By the fitted force constants, the lowest optical mode at Γ is 71 cm⁻¹, moving the atoms mostly perpendicular to c, with 38% of its kinetic energy on Ba, 36% on F, 15% on Sc and 12% on S; and the lowest mode of the waves that double the cell, at A, is 30 cm⁻¹, moving the atoms mostly perpendicular to c, with 63% of its kinetic energy on Ba, 19% on S and 18% on F. Under 40 cm⁻¹ the fit can be off by tens of cm⁻¹, and can hide a weak instability. A mode can be low because its atoms are heavy, so these shares needn't show which atom is held most loosely.", "A separate calculation of its harmonic spectrum, by frozen waves, found no imaginary mode at its own wavevectors."]}, "run_times": {"this_property": ["Drawing of randomly displaced supercells: 1 s on 4 vCPUs (AMD EPYC).", "r²SCAN single point, 18 runs (30 atoms): from 7 s (16 k-points) to 14 s (3×3×3 k-mesh) on 16 vCPUs (AMD EPYC), summing to 2.9 min.", "r²SCAN single point, 88 runs: from 8 s (20 atoms, 2×2×2 k-mesh) to 24 s (30 atoms, 12 k-points) on 4 vCPUs (AMD EPYC), summing to 22 min.", "r²SCAN DFPT permittivity and Born charges with their ground state (5 atoms, 128 k-points, 250-point k-mesh for the density and further k-points of its own for the field's response): 42 s on 4 vCPUs (AMD EPYC).", "phono3py and FourPhonon, phonon Boltzmann transport with three-phonon scattering and randomly sampled four-phonon processes, after a fit of force constants to given forces (5 atoms, 2,535 three-phonon q-points): 4.5 min on 16 vCPUs (AMD EPYC).", "Together these used 3.5 vCPU-hours."]}}